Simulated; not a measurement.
{"material": "amorphous Hf₉₂Si₈ oxide", "family": "amorphous high-κ oxides", "design": {"base": "Hf", "second": "Si", "second_percent": 8, "third": null, "third_percent": 0, "fourth": null, "fourth_percent": 0, "nitrogen": 0}, "nominal_atomic_percent": {"Hf": 30.67, "O": 66.67, "Si": 2.67}, "method": "One cell of this glass, which learned potentials quenched from the melt and DFT then relaxed. One cell's values scatter about the glass's. Springs kept the hot anions from pairing. So fast a quench leaves more disorder than a real glass has, and the composition may really crystallise or unmix. VASP then calculated the cells in r²SCAN+rVV10 at one k-point, without spin. A cell counts as relaxed if no force is over 0.15 eV/Å. A learned potential proposes how the ions follow a strain or a field, and directions in which it slides are pinned. That can leave one cell's modulus a fifth too high. The moduli are Voigt's averages, an upper bound. Neighbours are counted within 1.32 times the cation's usual distance to its three nearest anions, and their means are over the cations. The mean bond length averages each kind of bond's median. The formation energy is from the elements' crystals and molecules, whose runs had their own cutoff and k-meshes, with no correction. The electrons' responses are plain r²SCAN's. The spectrum is of independent electrons on a finer mesh, with the empty bands raised by HSE06's shift. Tauc's line is fitted where α is 30,000 to 200,000 per cm, and no gap is given where it ends well below the cells' lowest transitions. The index is at 633 nm, from ε∞ in a finite field, with that spectrum's dispersion.", "check_against_measurements": {"summary": "Against measurements on dense films and bulk glasses of oxides and oxynitrides, this method's mean error, and its root-mean-square error in a change, were: density 1% low and 5% (45 cases); Young's modulus 18% low and 21% (29 cases); index 1% high and 3% (34 cases); dielectric constant κ 3% low and 37% (76 cases); Tauc gap 13% low and 23% (31 cases, and 1 with no value). Over amorphous materials of all sorts, they were 1% high and 2% for 50 bond lengths, and 1% high and 13% for 53 coordination numbers. No formation energy or thermal conductivity was compared.", "properties": {"density": {"bar": "met", "least_change_taken_as_resolved": "12%"}, "Young's modulus": {"bar": "missed, with an error in a change of 21% (23% among films), against a bar of 11% and 64% for predicting no change", "least_change_taken_as_resolved": "26%"}, "refractive index": {"bar": "missed, with an error in a change of 4.1% among films, against a bar of 3.5% and 19% for predicting no change", "least_change_taken_as_resolved": "7%"}, "dielectric constant κ": {"bar": "missed, with an error in a change of 37% (45% among films), against a bar of 15% and 90% for predicting no change", "least_change_taken_as_resolved": "57%"}, "Tauc gap": {"bar": "missed, with an error in a change of 23%, against a bar of 9% and 39% for predicting no change", "least_change_taken_as_resolved": "26%"}, "mean bond length": {"bar": "missed, with an error in a change of 2.7% among films, against a bar of 2% and 22% for predicting no change", "least_change_taken_as_resolved": "4%"}, "mean coordination number": {"bar": "missed, with an error in a change of 13% (15% among films), against a bar of 10% and 69% for predicting no change", "least_change_taken_as_resolved": "17%"}}}, "atoms_in_the_cell": {"Hf": 31, "O": 68, "Si": 3}, "density_g_per_cm3": 8.657, "youngs_modulus_gpa": 130.016, "mean_coordination": 5.912, "mean_bond_length_angstrom": 2.064, "formation_energy_ev_per_atom": -3.637, "static_dielectric_constant": 16.373, "refractive_index": 2.028, "tauc_gap_ev": 5.582, "bulk_modulus_gpa": 129.525, "shear_modulus_gpa": 48.779, "electronic_dielectric_constant": 4.001, "hse06_gap_between_levels_at_gamma_ev": 5.45, "failures": [], "structure_from_the_learned_potential": {"cubic_cell_side_angstrom": 10.989, "positions_angstrom": {"Hf": [[6.131, 8.558, 3.691], [8.736, 7.406, 2.248], [9.526, 0.563, 10.881], [8.064, 0.253, 3.315], [3.117, 10.557, 8.397], [4.138, 3.082, 5.169], [9.093, 7.808, 9.781], [6.322, 9.53, 7.582], [9.795, 4.686, 3.788], [4.96, 0.903, 2.33], [3.376, 5.916, 4.012], [4.171, 8.966, 0.209], [6.966, 4.576, 6.013], [1.221, 7.273, 8.56], [8.735, 1.099, 6.992], [3.352, 8.244, 6.159], [7.575, 3.5, 1.979], [0.332, 10.24, 6.542], [8.925, 7.993, 6.447], [0.638, 1.777, 1.873], [0.612, 7.729, 3.759], [5.831, 0.726, 10.067], [1.014, 2.559, 5.22], [10.103, 4.432, 10.985], [7.423, 4.325, 9.254], [5.871, 6.381, 1.133], [0.763, 9.11, 0.612], [4.363, 5.654, 9.066], [2.406, 5.962, 0.839], [10.307, 4.642, 7.347], [0.699, 2.155, 9.028]], "O": [[2.471, 2.477, 1.545], [5.169, 4.946, 5.052], [2.764, 1.843, 5.837], [0.769, 5.922, 7.301], [7.049, 0.312, 7.884], [9.516, 0.862, 2.011], [0.763, 4.924, 0.827], [8.61, 5.932, 6.317], [6.96, 6.795, 3.029], [4.052, 5.97, 2.128], [7.852, 7.324, 0.439], [6.084, 5.276, 10.284], [0.654, 2.983, 7.217], [2.046, 9.944, 5.215], [2.476, 8.043, 0.955], [7.978, 3.967, 4.088], [10.709, 1.02, 5.88], [7.046, 8.7, 5.782], [8.159, 1.007, 5.098], [4.405, 9.829, 6.856], [9.019, 5.645, 9.51], [2.442, 2.168, 9.973], [1.339, 0.392, 8.034], [2.055, 7.119, 5.113], [10.593, 8.641, 5.386], [9.824, 1.225, 8.914], [6.226, 2.639, 9.119], [3.554, 4.414, 10.947], [1.203, 9.482, 2.837], [2.473, 6.246, 9.713], [9.096, 5.085, 1.832], [5.118, 10.67, 0.682], [6.292, 5.219, 7.759], [9.827, 6.69, 3.916], [5.141, 9.823, 9.328], [3.898, 7.001, 7.583], [2.524, 4.178, 4.64], [8.201, 9.163, 3.106], [10.189, 7.858, 8.023], [4.744, 7.201, 10.542], [5.31, 8.326, 1.84], [6.959, 1.625, 2.288], [3.482, 10.702, 2.979], [0.197, 7.528, 10.295], [5.726, 2.754, 6.517], [4.647, 2.436, 3.483], [4.38, 1.195, 8.398], [2.545, 9.739, 10.109], [6.084, 10.581, 3.494], [7.602, 0.449, 10.723], [3.985, 3.864, 8.145], [6.069, 4.505, 1.799], [8.404, 3.394, 7.325], [1.275, 0.979, 3.679], [10.923, 4.057, 9.204], [8.206, 3.427, 0.001], [4.515, 7.707, 4.584], [10.914, 3.123, 3.202], [7.68, 8.243, 8.355], [4.753, 2.052, 0.382], [9.344, 10.135, 7.017], [9.742, 9.56, 10.639], [10.731, 4.245, 5.437], [10.702, 2.437, 0.125], [1.657, 6.235, 2.865], [1.871, 8.943, 7.544], [0.619, 0.12, 0.622], [10.62, 7.948, 1.841]], "Si": [[2.083, 10.555, 3.705], [3.309, 2.826, 0.193], [5.02, 2.649, 8.005]]}}, "structure_relaxed_by_dft": {"cubic_cell_side_angstrom": 10.875, "positions_angstrom": {"Hf": [[6.104, 8.48, 3.699], [8.677, 7.453, 2.26], [9.441, 0.665, 0.079], [7.739, 0.398, 3.4], [3.042, 10.412, 8.4], [3.972, 2.891, 5.196], [9.023, 7.718, 9.764], [5.979, 8.997, 7.582], [9.796, 4.698, 3.696], [4.696, 1.043, 2.169], [3.32, 5.752, 3.96], [4.051, 8.945, 0.439], [6.871, 4.483, 5.859], [1.046, 7.157, 8.525], [8.339, 1.041, 7.163], [3.338, 8.296, 5.993], [7.712, 3.341, 1.885], [0.315, 10.114, 6.444], [8.826, 7.919, 6.472], [1.051, 2.289, 1.622], [0.627, 7.65, 3.738], [5.869, 0.554, 9.872], [0.877, 2.46, 5.085], [10.161, 4.602, 10.738], [7.372, 4.27, 9.082], [5.849, 6.284, 1.146], [0.798, 9.274, 0.804], [4.488, 5.762, 8.924], [2.43, 5.907, 0.779], [10.075, 4.546, 7.194], [0.563, 2.113, 8.882]], "O": [[3.089, 2.493, 1.63], [5.038, 4.746, 4.902], [2.479, 2.163, 6.228], [0.578, 5.976, 7.153], [6.797, 10.867, 7.927], [8.907, 1.331, 1.968], [1.072, 4.393, 0.845], [8.525, 5.875, 6.21], [6.959, 6.715, 3.031], [4.003, 5.846, 2.095], [7.781, 7.253, 0.451], [6.122, 5.371, 10.104], [10.748, 2.574, 7.01], [2.232, 9.864, 5.002], [2.334, 7.937, 1.04], [8.001, 3.93, 4.001], [10.829, 0.682, 5.269], [6.969, 8.541, 5.771], [7.955, 1.079, 5.214], [4.301, 9.9, 6.764], [8.951, 5.547, 9.107], [2.268, 2.226, 10.104], [1.253, 0.354, 7.982], [2.077, 6.984, 5.096], [10.542, 8.454, 5.433], [9.58, 1.206, 8.945], [6.342, 2.468, 8.905], [3.701, 4.48, 10.764], [0.942, 9.524, 2.914], [2.523, 6.243, 9.455], [9.213, 5.052, 1.733], [5.176, 10.583, 0.71], [6.202, 5.193, 7.587], [9.714, 6.694, 3.887], [4.878, 9.604, 9.327], [4.499, 7.372, 7.512], [2.511, 3.953, 4.301], [8.145, 9.21, 3.089], [10.135, 8.109, 8.091], [4.56, 7.135, 10.576], [5.279, 8.203, 1.882], [6.528, 1.838, 2.528], [3.256, 10.335, 2.35], [10.844, 6.735, 10.288], [5.634, 2.678, 6.457], [4.213, 1.458, 4.023], [4.248, 1.2, 8.403], [2.349, 9.74, 10.189], [5.896, 10.443, 3.422], [7.584, 0.222, 10.648], [4.041, 3.867, 8.212], [6.2, 4.418, 1.692], [8.197, 3.4, 7.205], [1.603, 1.207, 3.418], [0.169, 4.091, 8.968], [8.28, 3.499, 10.755], [4.497, 7.573, 4.525], [10.853, 3.094, 3.103], [7.611, 8.018, 8.312], [4.909, 2.065, 0.108], [9.226, 10.144, 6.908], [9.872, 9.452, 10.62], [10.804, 4.31, 5.329], [10.573, 2.491, 0.026], [1.57, 6.102, 2.808], [1.933, 8.764, 7.504], [0.538, 0.379, 0.939], [10.566, 7.853, 1.804]], "Si": [[2.104, 10.54, 3.494], [3.509, 2.893, 0.06], [4.985, 2.592, 7.969]]}}, "run_times": ["melt and quench on the learned potential PET-MAD-S 1.6 (with VASP's single points, to correct its pressure), 6 runs (99 to 102 atoms): 3,833 to 7,954 s each on 4 vCPUs (AMD EPYC, Intel Xeon).", "r²SCAN+rVV10 relaxation in VASP, 6 runs (99 to 102 atoms): 247 to 1,957 s each on 16 vCPUs (AMD EPYC, Intel Xeon).", "r²SCAN response to a field in VASP, 4 runs (99 to 102 atoms): 782 to 1,871 s each on 16 vCPUs (AMD EPYC, Intel Xeon).", "r²SCAN+rVV10 force constants in VASP, 4 runs (99 to 102 atoms): 548 to 864 s each on 16 vCPUs (AMD EPYC, Intel Xeon).", "r²SCAN+rVV10 elastic constants in VASP, 6 runs (99 to 102 atoms): 797 to 1,305 s each on 16 vCPUs (AMD EPYC, Intel Xeon).", "HSE06 levels in VASP, 4 runs (99 to 102 atoms): 162 to 339 s each on 16 vCPUs (AMD EPYC, Intel Xeon).", "r²SCAN optical spectrum in VASP, 4 runs (99 to 102 atoms): 658 to 881 s each on 16 vCPUs (AMD EPYC, Intel Xeon)."]}